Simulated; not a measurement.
{"formula": "CoV2O6", "space_group": "P-1", "property": "electronic permittivity and Born charges", "method": {"name": "HSE06 perturbation theory, with the ions held, on the structure from r²SCAN+U (U = 2.3 eV on Co and 1 eV on V), in its magnetic order", "program": "dft", "known_error": "In our tests of HSE06 on 15 magnetic insulators, beside four in which it gave no value or didn't finish, the electronic permittivity was typically 6% from the measured one, and no crystal's mean error was much over 10%, except in two compounds of Eu, whose values were 20 and 51% too high."}, "notes": ["The indices and the reflectance, at normal incidence, hold well below the gap and above the vibrations, and the polarisability is by Clausius and Mossotti's relation. A single permittivity is a mean over directions, and the single index and the reflectance follow from the mean electronic permittivity. The principal indices are listed lowest first, and the birefringence is their spread.", "Tensors have x along a and y in the plane of a and b, and a Born tensor is that of the atom at its site's listed position, with a row for each direction of the field. An element's sites are numbered in the structure's order.", "The structure's stability wasn't tested in HSE06.", "The remaining notes are on the crystal's structure and ground state.", "In our tests on oxides, the gap in r²SCAN with a U missed measured ones by 0.5 eV on average, and was about as often too wide as too narrow.", "r²SCAN+U can choose the wrong magnetic order, or give one to a crystal that really has none."], "caution": "The crystal's structure or ground state is in some doubt; see the notes after the results.", "structure": {"cell": {"a": 4.799, "b": 7.198, "c": 8.866, "alpha": 102.11, "beta": 90.15, "gamma": 93.88}, "sites": [["Co", "1a", 0, 0, 0], ["Co", "2i", 0.0137, 0.0143, 0.6671], ["V", "2i", 0.1196, 0.5823, 0.7632], ["V", "2i", 0.4545, 0.7121, 0.1066], ["V", "2i", 0.4583, 0.7122, 0.4687], ["O", "2i", 0.1076, 0.8211, 0.8009], ["O", "2i", 0.172, 0.8446, 0.1405], ["O", "2i", 0.173, 0.8438, 0.48], ["O", "2i", 0.2029, 0.5237, 0.2536], ["O", "2i", 0.2981, 0.5252, 0.5858], ["O", "2i", 0.2976, 0.5273, 0.9224], ["O", "2i", 0.3412, 0.1686, 0.3936], ["O", "2i", 0.3443, 0.1676, 0.9897], ["O", "2i", 0.3654, 0.2171, 0.7011]], "relaxed_in": "r²SCAN+U (U = 2.3 eV on Co and 1 eV on V)", "starting_structure": "a measured one from the Crystallography Open Database"}, "values": {"electronic_permittivity": 5.12, "refractive_index": 2.26, "principal_refractive_indices": [2.171, 2.256, 2.355], "birefringence": 0.184, "reflectance_below_the_gap": 0.15, "electronic_polarisability_Å3_per_formula_unit": 13.7, "electronic_permittivity_tensor": [[5.46, -0.21, -0.12], [-0.21, 4.83, -0.09], [-0.12, -0.09, 5.06]], "born_charges_e": [{"site": "Co1", "mean": 2.59, "tensor": [[2.68, -0.18, 0.29], [-0.2, 2.77, 0.42], [-0.45, -0.3, 2.31]]}, {"site": "Co2", "mean": 2.61, "tensor": [[3.01, 0.04, -0.16], [-0.18, 2.78, -0.01], [0.16, 0.38, 2.03]]}, {"site": "V1", "mean": 4.68, "tensor": [[4.94, -0.34, -0.05], [0.62, 4.23, -0.18], [0.13, -0.3, 4.86]]}, {"site": "V2", "mean": 5.1, "tensor": [[5.51, 0.22, -0.75], [-0.65, 3.89, -0.35], [0.75, 0.57, 5.9]]}, {"site": "V3", "mean": 4.94, "tensor": [[5.39, -0.27, 0.53], [-0.32, 4.3, -0.41], [-1.11, -1.13, 5.13]]}, {"site": "O1", "mean": -1.91, "tensor": [[-0.89, 0.77, 0.1], [0.42, -3.48, -0.47], [0.11, -0.29, -1.35]]}, {"site": "O2", "mean": -1.98, "tensor": [[-2.93, 1.23, 0.38], [1.21, -1.62, -0.24], [0.32, -0.26, -1.38]]}, {"site": "O3", "mean": -1.95, "tensor": [[-2.97, 1.27, 0.2], [1.19, -1.79, 0.07], [0.29, -0.1, -1.08]]}, {"site": "O4", "mean": -2.14, "tensor": [[-3.35, -1.6, -0.3], [-1.83, -1.79, -0.08], [-0.34, -0.08, -1.27]]}, {"site": "O5", "mean": -2.52, "tensor": [[-2.18, 0.46, 1.72], [0.16, -2.13, 0.5], [1.81, 0.66, -3.24]]}, {"site": "O6", "mean": -2.55, "tensor": [[-2.15, 1.04, -1.44], [0.89, -1.86, 0.12], [-1.6, -0.03, -3.64]]}, {"site": "O7", "mean": -1.52, "tensor": [[-1.91, -0.73, -1.19], [-0.38, -0.99, -0.26], [-0.87, -0.51, -1.66]]}, {"site": "O8", "mean": -1.63, "tensor": [[-2.04, -1.35, 0.86], [-0.75, -1.46, 0.46], [0.7, 0.74, -1.4]]}, {"site": "O9", "mean": -2.42, "tensor": [[-1.77, -0.64, -0.05], [-0.27, -1.45, 0.64], [-0.14, 0.5, -4.05]]}]}, "ground_state": {"method": "r²SCAN+U", "program": "dft", "energy_above_hull_meV_per_atom": 0, "magnetic_order": "ferromagnetic", "kind_of_order_is_decided_in_this_method": false}, "notes_on_the_results": {"notes": ["The remaining notes are on the crystal's structure and ground state.", "The magnetic order is undecided, since the lowest states are too close to rank with confidence."]}, "run_times": {"this_property": ["HSE06 single point (27 atoms, 16 k-points, spin-polarised): 15 min on 16 vCPUs (AMD EPYC).", "HSE06 DFPT permittivity and Born charges with their ground state (27 atoms, 16 k-points, further k-points of its own for the field's response, spin-polarised): 6.5 min on 32 vCPUs (AMD EPYC).", "Together these used 7.4 vCPU-hours."]}}